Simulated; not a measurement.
{"formula": "CsNbO3", "space_group": "P2_1/c", "property": "relaxed structure and formation energy", "method": {"name": "r²SCAN", "program": "dft", "known_error": "On oxides and halides in our tests, it missed measured formation enthalpies by 0.07 eV per atom and volumes by 1% on average. Its competing phases and elements may have used any of our builds. Put on one zero, their energies agreed within 0.13 meV per atom in nine of ten, but about one magnetic run in fifty ended in another state."}, "notes": ["A learned potential took the relaxation's first steps, and DFT finished it. No distortion of lower symmetry was looked for, except any that an order of spins or orbitals brings, so the crystal may be unstable against one.", "The hull is built from a list of measured and predicted phases of these elements, in the same method. Most of those were relaxed by a learned potential and then loosely by DFT, which in a few left the potential's cell as it was.", "In our tests the cohesive energies of 22 transition metals missed by 0.4 eV per atom on average, and a compound carries its elements' errors in proportion.", "A label such as Cs1 counts that element's sites, in the structure's order.", "The formation energy is relative to bcc Cs, bcc Nb and O₂ molecules.", "In a wide-gap oxide of Ti, V, Nb, Ta, Mo or W, the gap in r²SCAN is typically 0 to 15% below the measured edge of absorption, by our tests."], "values": {"formation_energy_eV_per_atom": -2.732, "energy_above_hull_meV_per_atom": 0, "cohesive_energy_eV_per_atom": 5.86, "band_gap_eV": 4.0, "gap_is_direct": false, "least_direct_gap_eV": 4.03, "density_g_per_cm3": 4.79, "volume_Å3_per_atom": 18.99, "magnetic_order": "none", "dimensions_of_bonding": 3, "is_polar": false, "nearest_neighbours_Å": {"Nb–O": 1.78, "Cs–O": 2.93}, "neighbours": {"Cs1": "6 O at 2.93 to 3.44 Å [1 more O at 3.75 Å]", "Cs2": "7 O at 3.01 to 3.42 Å [1 more O at 3.64 Å]", "Nb1 and Nb2": "6 O (5 at 1.78 to 2.08 and 1 at 2.39 to 2.49 Å) [NbO₆ octahedron, uneven bonds, angles 73 to 107°]", "O1": "1 Nb at 1.78 Å and 4 Cs at 3.01 to 3.44 Å", "O2 and O5": "2 Nb at 1.91 to 2.06 Å (112 to 114° apart) and 2 Cs at 3.01 to 3.35 Å", "O3": "4 Nb (2 at 2.08, 1 at 2.39 and 1 at 2.49 Å, the nearest two 160° apart)", "O4": "2 Nb at 1.96 and 1.98 Å (122° apart) and 2 Cs at 2.94 and 3.42 Å", "O6": "1 Nb at 1.79 Å and 3 Cs (1 at 2.93, 1 at 3.03 and 1 at 3.07 Å)"}, "shortest_distances_of_other_pairs_Å": {"Nb–Nb": 3.3, "Cs–Cs": 3.63, "Cs–Nb": 3.82}, "lowest_mixture_of_other_formulas": [{"formula": "Cs2Nb4O11", "space_group": "Pnna", "share_of_atoms": 0.68, "formation_energy_eV_per_atom": -2.846, "structure_is_from": "the Materials Project"}, {"formula": "Cs3NbO4", "space_group": "Pnma", "share_of_atoms": 0.32, "formation_energy_eV_per_atom": -2.375, "structure_is_from": "Alexandria"}], "energy_above_that_mixture_meV_per_atom": -37}, "measured": ["Measured at an unlisted temperature: a = 5.148 Å, b = 15.890 Å, c = 9.143 Å and β = 93.30° (Meyer and Hoppe, Zeitschrift für anorganische und allgemeine Chemie 436, 75, 1977; COD 1527809). The relaxed volume is 1.7% larger. In the measured cell, the relaxed fractional coordinates put every atom within 0.07 Å of its measured place.", "Measured: volume 18.67 Å³/atom (diffraction)."], "structure": {"cell": {"a": 5.13, "b": 16.032, "c": 9.248, "beta": 93.16}, "sites": [["Cs", "4e", 0.0944, 0.2419, 0.2066], ["Cs", "4e", 0.3845, 0.6067, 0.0123], ["Nb", "4e", 0.0288, 0.5018, 0.3151], ["Nb", "4e", 0.4608, 0.6042, 0.5528], ["O", "4e", 0.108, 0.0442, 0.3504], ["O", "4e", 0.1712, 0.608, 0.6739], ["O", "4e", 0.2492, 0.0354, 0.0403], ["O", "4e", 0.2491, 0.5998, 0.3696], ["O", "4e", 0.3223, 0.0648, 0.766], ["O", "4e", 0.4392, 0.2109, 0.9563]], "relaxed_in": "r²SCAN", "before_relaxation": {"source": "a measured one from the Crystallography Open Database", "space_group": "P2_1/c", "cell": {"a": 5.148, "b": 15.89, "c": 9.143, "beta": 93.3}, "sites": [["Cs", "4e", 0.0955, 0.2425, 0.2032], ["Cs", "4e", 0.3855, 0.6073, 0.0146], ["Nb", "4e", 0.0317, 0.5014, 0.3149], ["Nb", "4e", 0.4576, 0.6037, 0.5542], ["O", "4e", 0.095, 0.045, 0.351], ["O", "4e", 0.167, 0.608, 0.67], ["O", "4e", 0.253, 0.034, 0.041], ["O", "4e", 0.258, 0.601, 0.365], ["O", "4e", 0.324, 0.062, 0.763], ["O", "4e", 0.446, 0.21, 0.956]]}}, "notes_on_the_results": {"notes": ["Through its 6 O, each Nb shares edges with 4 Nb, and a corner with 1 Nb (Nb–O–Nb 160°). That count leaves out Cs.", "Another structure of this formula, one built by analogy with a form of RbNbO₃, in space group P-1, lies 3 meV per atom above the crystal, which counts as a tie, and has nearly the same volume.", "The relaxed crystal is itself among the listed phases, one from the Materials Project, and the Materials Project or the COD lists a sample in its space group.", "No moments survive from a start with parallel spins.", "The band gap is indirect, from the zone-boundary point k = (0, 0.5, 0.5) to Γ. The least direct gap lies at Γ. Here k is in the reciprocal axes of the conventional cell."]}, "run_times": {"relaxation_and_ground_state": ["The learned potential PET-MAD, first guess at the structure, which DFT may not use (40 atoms): 11 s on 4 vCPUs (AMD EPYC).", "r²SCAN single point, 2 runs (40 atoms): 15 s (12 k-points, spin-polarised) and 17 s (56 k-points) on 16 vCPUs (AMD EPYC).", "r²SCAN relaxation (40 atoms, 12 k-points, 5 steps): 15 s on 16 vCPUs (AMD EPYC).", "r²SCAN single point with band energies, 3 runs (40 atoms, 12 k-points): from 15 s (bands at 10 k-points) to 25 s (bands at 45 k-points) on 16 vCPUs (AMD EPYC), summing to 59 s.", "Together these used 29 vCPU-minutes."]}}